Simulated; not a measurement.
{"formula": "Ba3ScP3", "space_group": "P2_1/c", "property": "refractive index and optical absorption", "method": {"name": "r²SCAN+rVV10 by independent particles, moved to HSE06's gap, without excitons, local fields, phonons or spin–orbit coupling", "program": "dft", "known_error": "In our tests on 54 crystals with direct gaps over 1.2 eV, it missed the refractive index measured below the gap by 3% on average, while Abbe numbers were about a quarter too high, and absorption near the edge was often only half the measured."}, "notes": ["The onsets share the error of HSE06's gap. In our tests on 150 semiconductors to which it gave 1 to 4 eV, HSE06 missed the measured gap by 0.3 eV on average, and was up to about 1 eV too narrow in ionic ones.", "Coordinates of k are in the reciprocal axes of the conventional cell.", "The remaining notes are on the crystal's structure and ground state.", "The gap in r²SCAN+rVV10 is typically 20 to 30% too narrow, by our tests."], "caution": "Some of these results are doubtful; see the notes after them.", "values": {"refractive_index_at_long_wavelengths": 2.67, "electronic_permittivity": 7.12, "refractive_index_at_589_nm": 3.46, "refractive_index_at_589_nm_by_polarisation": {"at 33° from c": 3.17, "at 39° from a": 3.46, "along b": 3.72}, "birefringence_at_long_wavelengths": 0.094, "birefringence_at_589_nm": 0.547, "abbe_number": null, "onset_of_direct_absorption_at_1_per_μm_eV": 2.07, "onset_above_band_gap_eV": 0.08, "onset_of_direct_absorption_at_10_per_μm_eV": 2.21, "direct_absorption_at_589_nm_per_μm": 4.1, "efficiency_of_an_ideal_solar_cell_0.5_μm_thick_by_direct_absorption_percent": 20.3}, "structure": {"cell": {"a": 9.136, "b": 7.93, "c": 12.71, "beta": 95.85}, "sites": [["Ba", "4e", 0.0782, 0.1589, 0.1318], ["Ba", "4e", 0.3235, 0.7264, 0.7903], ["Ba", "4e", 0.3957, 0.2296, 0.9228], ["Sc", "4e", 0.1653, 0.5869, 0.0518], ["P", "4e", 0.0872, 0.0567, 0.3741], ["P", "4e", 0.2574, 0.6181, 0.5161], ["P", "4e", 0.3654, 0.0769, 0.6613]], "relaxed_in": "r²SCAN+rVV10", "starting_structure": "a calculated one from the Alexandria database"}, "ground_state": {"method": "r²SCAN+rVV10", "program": "dft", "energy_above_hull_meV_per_atom": 5, "magnetic_order": "none"}, "notes_on_the_results": {"notes": ["Every transition is moved up by 0.44 eV, which makes the least direct gap 2.07 eV, as in HSE06. The band gap in HSE06 is 1.99 eV, and without phonons nothing is absorbed between the two.", "The transition across r²SCAN+rVV10's least direct gap, at a point near k = (0.33, 0.45, 0.08), is weak: its Kane energy 2|p|²/m is 0.29 eV, as a mean over polarisations. Several states lie at each end, and the Kane energy is summed over those at one end. The first transition at that point whose mean Kane energy is 1 eV or more lies 1.08 eV higher.", "The polarisations' onsets lie close together: their spread, from where one reaches 1 per μm to where all do, is 0.03 eV.", "Up to 9 eV, the mean ε₂, smoothed, has a peak of 8.7 at 4.4 eV.", "Light of 589 nm lies above the direct gap, so the index there is the real part of a complex one, which we haven't tested and which can change fast with the wavelength. The mean index rises by 0.3222 from 656 to 486 nm, for an Abbe number of 7.6, which doesn't count, since the crystal absorbs at or near those wavelengths.", "Sunlight (AM1.5G) offers 14.9 mA/cm² above the band gap of 1.99 eV, of which a film 500 nm thick on a mirror, with no reflection at its front, absorbs 13.1 by direct transitions. With only the radiative loss of a perfect absorber with that gap, a film's efficiency would be 20.3%.", "The remaining notes are on the crystal's structure and ground state.", "The crystal lies 5 meV per atom above another structure of this formula, one built by analogy with a form of Ba₃InAs₃, in space group Pnma."]}, "run_times": {"this_property": ["HSE06 single point with band energies (28 atoms, 8 k-points, bands at 5 k-points): 49 s on 32 vCPUs (AMD EPYC).", "r²SCAN+rVV10 single point with independent-particle optics, 2 runs (28 atoms, 18 k-points): 48 s (1 k-point for the optics, 135 empty bands) and 25 min (237 empty bands) on 16 vCPUs (AMD EPYC).", "Together these used 7.3 vCPU-hours."]}}